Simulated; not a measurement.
{"formula": "ZnTiTeO6", "space_group": "P-31c", "property": "large polarons", "method": {"name": "r²SCAN, by Fröhlich's model and Feynman's solution of it, from the band masses, the Born charges and the vibrations at Γ", "program": "dft", "known_error": "In our tests on six simple semiconductors and halides, the electrons' coupling lay within 20% of the value that follows from measurements in five (listed by Devreese, arXiv:cond-mat/0004497) and was half of it in CuCl (whose measured phonon we took from memory), and holes, edges of d or f bands and compounds of Pb, Bi or Po weren't tested."}, "notes": ["Spin–orbit coupling is left out. Where an edge is made of the levels of Te, other than s levels, it can change that carrier's mass severalfold, and the other values change with the mass.", "Masses are in electron masses, at the polar phonons' energy from each band edge, and α is the Fröhlich coupling. The model leaves out short-range forces, which can trap a carrier whatever its α.", "Here k is in the reciprocal vectors of the cell that is given.", "The remaining notes are on the crystal's structure and ground state.", "The gap in r²SCAN is typically 20 to 30% too narrow, by our tests."], "values": {"electron_frohlich_coupling": 2.93, "electron_polaron_binding_meV": 185, "electron_polaron_mass_m_e": 2.2, "hole_frohlich_coupling": null, "hole_polaron_binding_meV": null, "hole_polaron_mass_m_e": null, "mean_longitudinal_polar_phonon_meV": 63}, "structure": {"cell": {"a": 5.08, "c": 8.959}, "sites": [["Zn", "2b", 0, 0, 0], ["Ti", "2c", "1/3", "2/3", 0.25], ["Te", "2d", "2/3", "1/3", 0.25], ["O", "12i", 0.0056, 0.3578, 0.6334]], "relaxed_in": "r²SCAN", "starting_structure": "a calculated one from the Alexandria database"}, "ground_state": {"method": "r²SCAN", "program": "dft", "energy_above_hull_meV_per_atom": 44, "magnetic_order": "none"}, "notes_on_the_results": {"notes": ["ε∞ is 4.71 and ε₀ is 22.1, and 1/ε∞ − 1/ε₀, as a mean over directions, is 0.169. The longitudinal polar modes that screen most lie between 21 and 92 meV. One mean stands for them only roughly.", "Electrons, at Γ: the conductivity mass is 1.1, and α uses ⟨√m⟩² = 1.2. Summed over the polar modes, α is 2.93, and with a mean phonon of 61 meV the length √(ħ/2mω) is 7.4 Å. The polaron is bound by 185 meV, and its mass is 2.2. With the band's anisotropy, the coupling adds to the polaron's mass, to first order, as α = 3.25 would in a round band. By direction and band, the masses run from about 0.75 to 4.3 or more, so one mass stands for them only roughly.", "Holes, at a point near k = (0.37, 0, 0): the conductivity mass is 5.4, and α uses ⟨√m⟩² = 7.2. Summed over the polar modes, α is 7.12, and with a mean phonon of 62 meV the length √(ħ/2mω) is 2.9 Å. The polaron is bound by 515 meV, and its mass is 89. By direction and band, the masses run from about 2.3 to 26 or more, so one mass stands for them only roughly. The polaron's binding and mass are unsure, since so strongly coupled a carrier may well trap itself and hop, which a large polaron's model doesn't describe. The conductivity mass and the polaron's mass are unsure, since they depend on how the band is interpolated and averaged between the calculated directions. None of these numbers for the holes counts as a value, since in some directions their band turns back short of the energy at which its mass is fitted, so that the fitted masses jump from one direction to the next, and since in r²SCAN another valley at a point near k = (0.45, −0.22, 0.34), or a flat stretch of the band, lies within 0.05 eV of their edge, and the model leaves that out.", "Each band within 0.12 eV of an edge is calculated out to 0.4 Å⁻¹ from it, and interpolated smoothly between the calculated directions. The conductivity mass is from the carriers' mean squared speed in those bands, by Boltzmann's weights. Their kT is set to two fifths of the phonons' energy, so that a parabolic band's current would be carried at that energy.", "For the coupling and the range of masses, a band is taken as a parabola in each direction, which understates α and the polaron's mass where it flattens further out. Where it doesn't reach the phonons' energy, the parabola is fitted where it comes nearest to that, and is rough. In the coupling, a split-off band counts by its Boltzmann factor at 300 K, or is left out if it's over 0.04 eV away and flat in some direction. A polaron's mass is the conductivity mass times the factor that Feynman's whole solution gives for the ellipsoid that best fits its band."]}, "run_times": {"this_property": ["r²SCAN DFPT Γ-point phonons, permittivity and Born charges with their ground state (18 atoms, 48 k-points, further k-points of its own for the field's response): 31 s on 16 vCPUs (Intel Xeon).", "r²SCAN single point with band energies, 3 runs (18 atoms, 48 k-points): from 9 s (bands at 12 k-points) to 15 s (bands at 56 k-points) on 4 vCPUs (Intel Xeon), summing to 35 s.", "r²SCAN single point with band energies (18 atoms, 48 k-points, bands at 203 k-points): 12 s on 16 vCPUs (Intel Xeon).", "Together these used 14 vCPU-minutes."]}}